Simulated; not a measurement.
{"formula": "Ba4Ga2O", "space_group": "P2_1/m", "property": "relaxed structure and formation energy", "method": {"name": "r²SCAN+rVV10", "program": "dft"}, "notes": ["A learned potential took the relaxation's first steps, and DFT finished it. No distortion of lower symmetry was looked for, except any that an order of spins or orbitals brings, so the crystal may be unstable against one.", "The states at the Fermi level are averaged over about 0.1 eV.", "A label such as Ba1 counts that element's sites, in the structure's order.", "The formation energy is relative to bcc Ba, α-Ga and O₂ molecules.", "Our list of phases has no other structure of this formula, so none was compared."], "caution": "Some of these results are doubtful; see the notes after them.", "values": {"formation_energy_eV_per_atom": -1.031, "energy_above_hull_meV_per_atom": 83, "cohesive_energy_eV_per_atom": 3.58, "band_gap_eV": 0.0, "states_at_fermi_level_per_eV_per_atom": 0.66, "unenhanced_sommerfeld_coefficient_mJ_per_K2_per_mol_of_atoms": 1.56, "density_g_per_cm3": 4.65, "volume_Å3_per_atom": 35.98, "magnetic_order": "ferrimagnetic", "kind_of_order_is_decided_in_this_method": false, "net_moment_μB_per_formula_unit": 0.24, "dimensions_of_bonding": 3, "is_polar": false, "nearest_neighbours_Å": {"Ba–O": 2.44, "Ga–Ga": 2.52}, "neighbours": {"Ba1": "1 O at 2.45 Å", "Ba2": "1 O at 2.44 Å", "Ba3": "1 O at 2.49 Å", "Ga1": "1 Ga at 2.52 Å", "Ga2": "1 Ga at 2.52 Å", "O": "4 Ba (1 at 2.44, 1 at 2.45 and 2 at 2.49 Å) [OBa₄ tetrahedron, angles 99 to 117°]"}, "shortest_distances_of_other_pairs_Å": {"Ba–Ga": 3.42, "Ba–Ba": 3.6}, "lowest_mixture_of_other_formulas": [{"formula": "Ba3GaO", "space_group": "Pnma", "share_of_atoms": 0.595, "formation_energy_eV_per_atom": -1.354, "structure_is_by_analogy": true}, {"formula": "Ba6Ga5O", "space_group": "R-3c", "share_of_atoms": 0.286, "formation_energy_eV_per_atom": -0.902, "structure_is_by_analogy": true}, {"formula": "Ba3Ga2", "space_group": "C2/c", "share_of_atoms": 0.119, "formation_energy_eV_per_atom": -0.416, "structure_is_by_analogy": true}], "energy_above_that_mixture_meV_per_atom": 83}, "structure": {"cell": {"a": 8.016, "b": 7.377, "c": 8.799, "beta": 104.54}, "sites": [["Ba", "2e", 0.061, 0.25, 0.3717], ["Ba", "2e", 0.5949, 0.25, 0.448], ["Ba", "4f", 0.2804, 0.506, 0.0712], ["Ga", "2e", 0.0263, 0.25, 0.7621], ["Ga", "2e", 0.3332, 0.25, 0.7395], ["O", "2e", 0.3132, 0.25, 0.261]], "relaxed_in": "r²SCAN+rVV10", "before_relaxation": {"source": "a calculated one from the Alexandria database", "space_group": "P2_1/m", "cell": {"a": 8.193, "b": 7.622, "c": 8.904, "beta": 104.57}, "sites": [["Ba", "2e", 0.0734, 0.25, 0.383], ["Ba", "2e", 0.5933, 0.25, 0.4525], ["Ba", "4f", 0.2748, 0.5023, 0.0694], ["Ga", "2e", 0.0259, 0.25, 0.7656], ["Ga", "2e", 0.3423, 0.25, 0.7481], ["O", "2e", 0.3169, 0.25, 0.2591]]}}, "notes_on_the_results": {"notes": ["The hull is built from a list of measured and predicted phases of these elements, in the same method. Most of those were relaxed by a learned potential and then loosely by DFT, which in a few left the potential's cell as it was. Unlike the crystal, the competing phases and elements weren't searched for opposed orders of spins that no one atom holds, which could lower some of them.", "Another order lies about as low in the rougher runs, and the net moment is small, so the kind of order isn't decided.", "Another order may be lowest once the structure distorts, so the kind of order isn't decided.", "The strongest bonds, judged by their lengths, form a three-dimensional network only if contacts that aren't among the listed neighbours are counted too, of which the shortest is Ba–Ga at 3.42 Å.", "The relaxed crystal is itself among the listed phases, one from Alexandria.", "Each spin is spread over several atoms or lies between them. The spin density's absolute value adds up to 1.14 μB per formula unit, and the moments within atomic spheres, without their signs, to 0.09. The state that counts as parallel spins has a net moment of 0.82 μB per formula unit, though part of that state's own spin density is opposed, so that its absolute value adds up to 1.11. DFT often gives a metal weak moments that the real one lacks, so this one's may not be real.", "In its magnetic order, a distortion shifts atoms by up to 0.01 Å, which is averaged out in the structure that is given.", "Another opposed order of its spins, which wasn't relaxed, may lie as low, and would have somewhat different moments and bands.", "In a separate calculation of its elastic constants at 0 K, a strain lowered the structure's energy, so it came out mechanically unstable. These values are for it undistorted. That separate calculation had parallel spins, on the nearly identical structure to which they relax.", "In a separate calculation of its elastic constants, with parallel spins, a strained cell relaxed to 0.3 meV per atom below this state, so the crystal would distort."], "on_the_method": {"known_error": "On compounds with a large volume per atom in our tests, it missed measured formation enthalpies by 0.06 eV per atom and volumes by 1.7% on average. Its competing phases and elements may have used any of our builds. Put on one zero, their energies agreed within 0.13 meV per atom in nine of ten, but about one magnetic run in fifty ended in another state."}}, "run_times": {"relaxation_and_ground_state": ["The learned potential PET-MAD, first guess at the structure, which DFT may not use (14 atoms): 13 s on 4 vCPUs (AMD EPYC).", "r²SCAN+rVV10 single point, 8 runs: from 10 s (14 atoms, 60 k-points, light settings) to 23 min (14 atoms, 440 k-points, spin-polarised) on 16 vCPUs, summing to 38 min.", "r²SCAN+rVV10 single point, 25 runs (spin-polarised): from 51 s (28 atoms, 18 k-points, light settings) to 14 min (14 atoms, 180 k-points) on 4 vCPUs (Intel Xeon), summing to 71 min.", "r²SCAN+rVV10 relaxation, 5 runs (14 atoms): from 27 s (180 k-points, 4 steps) to 8.2 min (180 k-points, spin-polarised, 4 steps) on 16 vCPUs, summing to 14 min.", "r²SCAN+rVV10 single point, 7 runs (spin-polarised, light settings): from 19 s (14 atoms, 72 k-points) to 58 s (28 atoms, 36 k-points) on 16 vCPUs (AMD EPYC), summing to 3.5 min.", "r²SCAN+rVV10 single point with band energies (14 atoms, 180 k-points, bands at 160 k-points, spin-polarised): 7.9 min on 16 vCPUs (Intel Xeon).", "Together these used 22 vCPU-hours."]}}